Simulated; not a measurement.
{"formula": "Zr6CoNi", "space_group": "I4/mmm", "property": "Bader charges", "method": {"name": "r²SCAN, with Bader's analysis of an all-electron density by linearised augmented plane waves (LAPW), on the structure that was relaxed by PAW", "program": "The DFT code, after a first analysis in the DFT code", "known_error": "LAPW is used since a first analysis by PAW showed a very flat density between the atoms. There a small change of the density can create, remove or multiply the electrons outside the atoms, and the DFT code warns that even a small error or strain can change an atom's charge by over 1 e. We give no figure for LAPW's own error, and these values are for one functional, one volume and one k-mesh, and for its default basis. A larger basis can still change or remove a faint maximum."}, "notes": ["Sites are numbered by element in the order of the structure's list, and are given only where an element's atoms differ by 0.05 e or more.", "A Bader charge is not an oxidation state: in a salt it's usually smaller, and in an alloy it also counts how the atoms share the space.", "Our own script averages the atoms' charges, and gives any maximum of the density on a bond between two like atoms of a non-metal or metalloid to those atoms.", "Electrons between the atoms, as in an electride, count as an atom's unless the density has a maximum there.", "The remaining notes are on the crystal's structure and ground state.", "r²SCAN puts the magnetic metals Cr, Fe and Co too low in energy beside many of their compounds, so one that has been made can seem unstable, most of all where that element is among its competing phases.", "r²SCAN can give a metal moments that are too large, or that the real one lacks, and can choose the wrong order."], "caution": "The crystal's structure or ground state is in some doubt; see the notes after the results.", "structure": {"cell": {"a": 4.563, "c": 15.146}, "sites": [["Zr", "4e", 0, 0, 0.2496], ["Zr", "8g", 0, 0.5, 0.1056], ["Co", "2a", 0, 0, 0], ["Ni", "2b", 0, 0, 0.5]], "relaxed_in": "r²SCAN", "starting_structure": "a calculated one from the Alexandria database"}, "values": {"mean_charges_e": {"Zr": 0.51, "Co": -1.36, "Ni": -1.47}, "charges_of_unlike_sites_e": {"Zr1": 0.13, "Zr2": 0.7}, "mean_basin_volumes_Å3": {"Zr": 19.6, "Co": 19.5, "Ni": 19.5}, "electrons_outside_the_atoms_per_formula_unit": 0.22}, "ground_state": {"method": "r²SCAN", "program": "dft", "energy_above_hull_meV_per_atom": 51, "magnetic_order": "ferrimagnetic"}, "notes_on_the_results": {"notes": ["The density has maxima away from the nuclei, whose 0.22 electrons per formula unit belong to no atom.", "Those maxima are faint: on the way to a nearby nucleus the density falls by at most 0.037%. The charges of a formula unit's atoms add up to the electrons outside the atoms, and so depend on them too.", "A run by PAW on the same build, with a cutoff of 700 eV, has 0.22 electrons per formula unit outside the atoms, and the same charges within 0.01 e.", "The LAPW run was spin-polarised, and its cell of 8 atoms ended with an absolute magnetisation of 2.72 μB, for the first analysis's 2.68.", "The remaining notes are on the crystal's structure and ground state.", "Another structure of this formula, one from OQMD in space group Amm2, lies 36 meV per atom below the crystal."]}, "run_times": {"this_property": ["r²SCAN single point with Bader charges (8 atoms, 576 k-points, spin-polarised): 1.8 min on 4 vCPUs (Intel Xeon).", "r²SCAN all-electron LAPW single point with Bader charges (8 atoms, 576 k-points, spin-polarised): 9.5 min on 4 vCPUs (Intel Xeon).", "r²SCAN single point with Bader charges (8 atoms, 576 k-points, spin-polarised, 700 eV cutoff): 61 s on 4 vCPUs (Intel Xeon).", "Together these used 49 vCPU-minutes."]}}